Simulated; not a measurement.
{"step": "SiH3OC(CF3)(CHC(CF3)(O))* → SiH2OC(CF3)(CHC(CF3)(O))* + H*", "face": "Rh(111)", "about": "Part of a network of reactions for the thermal atomic layer deposition of Rh on itself. The slab was cut from the crystal at rev-vdW-DF2's lattice (a = 3.811 Å), and is 6.6 Å thick, with its lowest 50% of atoms held. In rev-vdW-DF2's tests of this slab with Cl, CO and an adatom, a finer k-mesh than the energies' moved an energy of adsorption by up to 0.01 eV (0.6%), a wider cell (where the site was the same) by 0.04 eV (2.1%), and more held layers by 0.06 eV (3.0%), where the percentages are of those energies' mean size. The clean slab has no moment in rev-vdW-DF2, but r²SCAN+rVV10 has a magnetic state that is 3 meV an atom lower, which isn't used.", "method": "Plane-wave PAW DFT in our DFT code. rev-vdW-DF2 made the structures and vibrations, from starts that learned potentials proposed, and r²SCAN+rVV10, optB88-vdW and RPBE are single points on those structures. optB88-vdW is close kin to rev-vdW-DF2, so their agreement shows little, and RPBE has no dispersion, so it binds large fragments too weakly. A star marks what is adsorbed. Each fragment is alone in its cell on a clean face, where a film that grows is crowded and rough. Energies are electronic, with no zero-point energy unless they say so. The slab is Rh100, with its lowest 50 atoms held, in a cell of 1.57 nm² by 27.5 Å, with a dipole correction. Its k-mesh is 2×2 shifted for structures and 3×3 for energies, which are extrapolated from a Gaussian smearing of 0.2 eV. Each energy had a search for lower electronic states. rev-vdW-DF2's also tested for a magnet, and the other methods have spin only where it found one. Wavenumbers are with the slab held still, so by the reduced mass the stretch of a bond to one of its atoms is too low, by up to about half where that atom is much the lighter. Reactants and products are each at their lowest found, and apart, from runs that aren't among those timed here. For a metal complex that any cycle doses, a whole silane, H2, O2, O3 and N2O, that is only among the forms in which it lands from the gas. Free molecules and solids were relaxed in rev-vdW-DF2 too, in cells and meshes of their own, and each method has one cutoff for them and the slab. Atoms count as bonded within 1.22 times the sum of their covalent radii plus 0.1 Å, and hollows of different stacking aren't told apart.", "search": "The learned potential PET-MAD began 18 scans and 40 guesses with the bonds half made, and refined the lowest. DFT tried 1 of the lowest paths, and a lower one may exist. Moves between sites and conformers are taken to be faster than the step. One calculator jumped between all these structures, which is the likely cause of any warning on its trajectory's energy.", "known_errors": ["Against 15 barriers of small molecules on Ru, Rh, Ir and NiAl, derived from measurements (three are those of functionals that match molecular beams, one of them RPBE), the mean absolute error was 0.41 eV (46% of the mean size) in rev-vdW-DF2, 0.50 (55%) in r²SCAN+rVV10, 0.35 (39%) in optB88-vdW and 0.16 (18%) in RPBE. On average rev-vdW-DF2 put the 7 from the gas 0.56 eV (77%) too low, the 5 splittings on the surface 0.29 eV (31%) too low and the 3 recombinations 0.28 eV (22%) too high. In rev-vdW-DF2, 29 differences between them of over 0.2 eV (0.87 on average) were 58% off, and 86% had the right sign. So rev-vdW-DF2 missed our pass mark (0.2 eV and 25%, with differences under 50% off and 85% right in sign). RPBE met it. Trends between faces are barely tested. No measured case had a halogen, a precursor or a large ligand, or was on Mo or a silicide.", "A random 162 steps were searched again on PET-MAD alone, about three times as hard and from another seed. In rev-vdW-DF2 its top was over 0.1 eV lower (about 14% of a typical barrier) in 24, and that much higher in 11. Only 10 of the lower ones were converged saddles that lead to the products, and those were at most 0.5 eV lower.", "As a test of the program alone, VASP made r²SCAN+rVV10 single points on the same structures for 1099 steps of smaller fragments without spin. Its barriers differed from our DFT code's by a mean 0.004 eV (0.6% of their mean size), and by at most 0.03."], "outcome": "In DFT a rough band between a minimum of the reactants and one of the products showed no saddle above both, so the top is the highest minimum on it.", "top_above_the_free_molecule_eV": {"rev-vdW-DF2": -0.34, "r²SCAN+rVV10": -0.51, "optB88-vdW": -0.5, "RPBE": 0.19, "range": "0.70 eV, 182% of their mean size (0.17 eV without RPBE)", "signs": "differ, but only by RPBE's"}, "in_rev-vdW-DF2": {"apart": {"H*": "H to 3 Rh"}, "along_the_path": {"before": {"eV_against_the_top_on_the_structures_mesh": 0.0, "parting_Si7–H8_Å": 1.48, "bonded": "no bond to the slab"}, "top": {"eV_against_the_top_on_the_structures_mesh": 0.0, "parting_Si7–H8_Å": 1.48, "bonded": "no bond to the slab"}, "after": {"eV_against_the_top_on_the_structures_mesh": -3.38, "parting_Si7–H8_Å": 3.26, "bonded": "O to 1 Rh; C to 1 Rh (×3); Si to 3 Rh; H to 3 Rh (×2)"}}, "at_the_top": {"bonds_to_the_slab_Å": "none, and the nearest contact is 3.10 Å", "own_bonds_Å": {"O1–C2": 1.23, "C2–C3": 1.45, "C3–C5": 1.36, "C5–O6": 1.32, "O6–Si7": 1.71, "Si7–H8": 1.48, "Si7–H9": 1.49, "Si7–H10": 1.48, "C5–C11": 1.53, "C11–F12": 1.35, "C11–F13": 1.35, "C11–F14": 1.35, "C2–C15": 1.56, "C15–F16": 1.36, "C15–F17": 1.33, "C15–F18": 1.36}, "bader_charge_e": -0.07, "bader_charges_e": {"O1": -1.08, "C2": 0.98, "C3": -0.01, "C5": 0.68, "O6": -1.33, "Si7": 2.8, "C11": 1.77, "F12": -0.62, "F13": -0.62, "F14": -0.65, "C15": 1.75, "F16": -0.64, "F17": -0.62, "F18": -0.64}, "work_function_eV": {"clean": 5.42, "with_it": 5.17}, "largest_move_of_a_slab_atom_Å": 0.0, "wavenumbers_cm-1": "2 8 11 17 24 30 33 39 58 72 86 112 127 206 224 241 288 300 303 328 367 414 487 502 531 541 632 664 676 697 704 718 752 790 824 890 932 947 980 1044 1063 1091 1117 1127 1148 1214 1280 1424 1575 1687 2177 2202 2240 3106", "structure_Å": "O1 0.00 0.00 6.07; C2 0.40 -0.31 4.95; C3 1.66 0.07 4.36; H4 1.89 -0.25 3.35; C5 2.54 0.89 5.00; O6 2.46 1.39 6.21; Si7 1.94 0.76 7.72; H8 1.92 -0.72 7.68; H9 3.07 1.21 8.58; H10 0.69 1.42 8.17; C11 3.79 1.41 4.28; F12 4.89 1.17 5.03; F13 3.70 2.74 4.07; F14 3.97 0.81 3.09; C15 -0.55 -1.14 4.04; F16 0.12 -2.13 3.41; F17 -1.57 -1.67 4.72; F18 -1.07 -0.32 3.07"}}, "notes": ["SiH3OC(CF3)(CHC(CF3)(O))* has no energy, as it relaxed to cyclo[C(CF3)CHC(CF3)OSiHO]* + 2 H*.", "SiH2OC(CF3)(CHC(CF3)(O))* has no energy, as it relaxed to SiHOC(CF3)(CHC(CF3)(O))* + H*.", "Whatever has over nine atoms other than H is in a wider cell than the rest. Each energy is taken against its own cell's clean slab.", "Past the top further bonds part, to give SiHOC(CF3)(CHC(CF3)(O))* + 2 H*, so the path doesn't end at the equation's products, and any backward rate follows only from detailed balance."], "doubts": ["Some of these results are doubtful; see the notes after them."], "notes_on_the_results": {"doubts": ["On PET-MAD the molecule broke as it landed in 80 of 112 tries, so it probably also has a faster way to split than this one."]}, "run_times": ["a search for a fragment's poses with the learned potential PET-MAD (118 atoms): 2,991 s on 16 vCPUs (Intel Xeon).", "a search for a step's saddles with the learned potential PET-MAD (118 atoms): 3,914 s on 16 vCPUs (Intel Xeon).", "rev-vdW-DF2 search for a saddle and its ends in our DFT code, with the learned potential PET-MAD choosing the steps (118 atoms): 4,564 s on 16 vCPUs (AMD EPYC).", "rev-vdW-DF2 relaxation of a slab in our DFT code (100 atoms): 59 s on 16 vCPUs (AMD EPYC).", "rev-vdW-DF2 single point on a slab in our DFT code, with a search for lower electronic states, 3 runs (100 to 118 atoms): 39 to 1,580 s each on 16 vCPUs (AMD EPYC).", "r²SCAN+rVV10 single point on a slab in our DFT code, with a search for lower electronic states, 2 runs (100 to 118 atoms): 298 to 1,096 s each on 16 vCPUs (AMD EPYC, Intel Xeon).", "optB88-vdW single point on a slab in our DFT code, with a search for lower electronic states, 2 runs (100 to 118 atoms): 86 to 124 s each on 16 vCPUs (AMD EPYC).", "RPBE single point on a slab in our DFT code, with a search for lower electronic states, 2 runs (100 to 118 atoms): 68 to 110 s each on 16 vCPUs (AMD EPYC).", "rev-vdW-DF2 force constants of an adsorbate by finite differences in our DFT code, 3 runs (118 atoms): 1,326 to 1,952 s each on 16 vCPUs (AMD EPYC, Intel Xeon)."]}